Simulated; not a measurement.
{"formula": "RbMoBr3Cl3", "space_group": "Cm", "property": "relaxed structure and formation energy", "method": {"name": "r²SCAN+U+rVV10 (U = 2.7 eV on Mo)", "program": "dft", "known_error": "On oxides and halides with a U in our tests, it missed measured formation enthalpies by 0.03 eV per atom and volumes by 2% on average. Its competing phases and elements may have used any of our builds. Put on one zero, their energies agreed within 0.13 meV per atom in nine of ten, but about one magnetic run in fifty ended in another state."}, "notes": ["A learned potential took the relaxation's first steps, and DFT finished it. No distortion of lower symmetry was looked for, except any that an order of spins or orbitals brings, so the crystal may be unstable against one.", "The hull is built from a list of measured and predicted phases of these elements, in the same method. Most of those were relaxed by a learned potential and then loosely by DFT, which in a few left the potential's cell as it was.", "The energies of the metals with a U, and of O₂, F₂ and Cl₂, each have a shift that is fitted to measured formation enthalpies.", "A label such as Br1 counts that element's sites, in the structure's order.", "The formation energy is relative to bcc Rb, Mo's fitted energy, solid Br₂ and Cl₂'s fitted energy.", "Our list of phases has no other structure of this formula, so none was compared.", "r²SCAN+U+rVV10 can choose the wrong magnetic order, or give one to a crystal that really has none.", "With a U, an order of the d orbitals can distort a crystal far more than it really does."], "caution": "Some of these results are doubtful; see the notes after them.", "structure": {"cell": {"a": 11.352, "b": 7.501, "c": 8.204, "beta": 133.51}, "sites": [["Rb", "2a", 0, 0, 0], ["Mo", "2a", 0.4801, 0, 0.7017], ["Br", "2a", 0.4527, 0, 0.3803], ["Br", "4b", 0.2631, 0.2397, 0.5108], ["Cl", "2a", 0.4906, 0, 0.9937], ["Cl", "4b", 0.1833, 0.2772, 0.885]], "relaxed_in": "r²SCAN+U+rVV10 (U = 2.7 eV on Mo)", "before_relaxation": {"source": "a calculated one, made by putting other elements into a structure from the Materials Project or the Crystallography Open Database and relaxing it with the learned potential PET-OMat", "space_group": "R3m", "cell": {"a": 7.517, "c": 18.399}, "sites": [["Rb", "3a", 0, 0, 0], ["Mo", "3a", 0, 0, 0.2514], ["Br", "9b", 0.1759, 0.8241, 0.8392], ["Cl", "9b", 0.1469, 0.8531, 0.3254]]}}, "values": {"formation_energy_eV_per_atom": -1.058, "energy_above_hull_meV_per_atom": 127, "band_gap_eV": 0.67, "gap_is_direct": true, "least_direct_gap_eV": 0.67, "density_g_per_cm3": 3.46, "volume_Å3_per_atom": 31.67, "magnetic_order": "ferromagnetic", "kind_of_order_is_decided_in_this_method": false, "net_moment_μB_per_formula_unit": 1.0, "dimensions_of_bonding": 3, "is_polar": true, "nearest_neighbours_Å": {"Mo–Cl": 2.31, "Mo–Br": 2.43, "Rb–Cl": 3.45}, "neighbours": {"Rb": "6 Cl (2 at 3.45, 2 at 3.50 and 2 at 3.75 Å) and 5 Br (2 at 3.51, 2 at 3.53 and 1 at 3.75 Å)", "Mo": "3 Cl (1 at 2.31 and 2 at 2.37 Å) and 3 Br (1 at 2.43 and 2 at 2.54 Å) [MoCl₃Br₃ octahedron]", "Br1": "1 Mo at 2.43 Å and 1 Rb at 3.75 Å", "Br2": "1 Mo at 2.54 Å and 2 Rb at 3.51 and 3.53 Å", "Cl1": "1 Mo at 2.31 Å and 2 Rb at 3.75 Å", "Cl2": "1 Mo at 2.37 Å and 2 Rb at 3.45 and 3.50 Å"}, "lowest_mixture_of_other_formulas": [{"formula": "RbBr3", "space_group": "Pnma", "share_of_atoms": 0.5, "formation_energy_eV_per_atom": -1.063, "structure_is_by_analogy": true}, {"formula": "MoCl3", "space_group": "C2/m", "share_of_atoms": 0.5, "formation_energy_eV_per_atom": -1.308, "structure_is_from": "the Materials Project"}], "energy_above_that_mixture_meV_per_atom": 127}, "notes_on_the_results": {"notes": ["The crystal's relaxation moved far from the starting structure.", "The crystal's relaxation began in space group R3m with 8 atoms in the primitive cell, and didn't keep that symmetry.", "The magnetic order is undecided, since the lowest states are too close to rank with confidence.", "The gap depends on the order: in r²SCAN+U+rVV10 and on the same k-points, another state, with opposed spins and no net moment, has a gap that is 0.14 eV wider.", "Occupations of the d shells' natural orbitals, out of 1 for each spin, with U = 2.7 eV on Mo: Mo, majority 0.98, 0.52, 0.48, 0.42 × 2 and minority 0.46, 0.45, 0.27 × 2, 0.19.", "The electrons with a U may settle in several states, and this is the lowest that a search found in this cell. The orbitals with a U have less symmetry than the starting structure, and the atoms were free to follow.", "The band gap is direct, at the zone-boundary point k = (0.5, 0.5, 0). Both edges of the gap belong to the majority spin. Here k is in the reciprocal axes of the conventional cell.", "The gap in r²SCAN+U+rVV10 may be too narrow, but a U on Mo or W can also open a gap in a crystal that is really a metal."]}, "run_times": {"relaxation_and_ground_state": ["The learned potential PET-MAD, first guess at the structure, which DFT may not use (8 atoms): 16 s on 4 vCPUs (AMD EPYC).", "r²SCAN+U+rVV10 single point (8 atoms, 50 k-points, spin-polarised): 42 s on 4 vCPUs (Intel Xeon 6975P-C).", "r²SCAN+U+rVV10 search for the lowest filling of the orbitals, 3 runs (8 atoms, spin-polarised, light settings): from 25 s (12 k-points) to 2.5 min (2×2×2 k-mesh) on 4 vCPUs (Intel Xeon 6975P-C), summing to 5.1 min.", "r²SCAN+U+rVV10 single point, 19 runs: from 9 s (8 atoms, 45 k-points, light settings) to 42 s (8 atoms, 192 k-points, spin-polarised) on 4 vCPUs, summing to 5.8 min.", "r²SCAN+U+rVV10 single point, 5 runs (spin-polarised): from 12 s (16 atoms, 30 k-points, light settings) to 63 s (16 atoms, 96 k-points) on 16 vCPUs (AMD EPYC), summing to 2.2 min.", "r²SCAN+U+rVV10 relaxation, 3 runs (8 atoms, spin-polarised): from 64 s (4×4×4 k-mesh, 10 steps) to 2.7 min (4×4×4 k-mesh, 23 steps) on 4 vCPUs (Intel Xeon 6975P-C), summing to 5.2 min.", "r²SCAN+U+rVV10 relaxation (8 atoms, 72 k-points, spin-polarised, 5 steps): 22 s on 16 vCPUs (AMD EPYC).", "r²SCAN+U+rVV10 single point with band energies (8 atoms, 192 k-points, bands at 171 k-points, spin-polarised): 30 s on 16 vCPUs (AMD EPYC).", "r²SCAN+U+rVV10 single point with band energies (8 atoms, 192 k-points, bands at 44 k-points, spin-polarised): 43 s on 4 vCPUs (Intel Xeon 6975P-C).", "Together these used 2.0 vCPU-hours."]}}